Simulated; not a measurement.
{"formula": "ZnInVF6", "space_group": "C2", "property": "surface energy and band edges", "of": {"face": "(0 1 1)", "terminations": ["half a plane of InF2, with F at 0.63 Å and ZnF at 0.84 Å beneath it as cut", "half a plane of InF2, with F at 0.58 Å beneath it as cut"]}, "method": {"name": "r²SCAN+U (U = 1 eV on V) on a slab", "program": "dft"}, "notes": ["The cut leaves half of one plane on each side, and a face that ends in a whole plane can have very different values.", "The cut breaks 8.5 In–F (2.69 to 2.82 Å), 1.7 V–F (1.95 Å) and 1.7 Zn–F (2.03 Å) bonds per nm², for the two new faces together.", "The slab's two sides differ, so its energy and stress are their means, and any pair of numbers is in the order of the terminations.", "With a U, the d or f electrons at a face may have several states, and no other was sought.", "The slab is bare and stoichiometric. A learned potential (PET-OMat) chose its cut.", "The remaining notes are on the crystal's structure and ground state.", "In our tests on five chlorides and bromides, the gap in r²SCAN with a U was up to 1.5 eV too narrow. We have tested no fluoride, whose gap may be several eV too narrow.", "r²SCAN+U can choose the wrong magnetic order, or give one to a crystal that really has none.", "With a U, an order of the d orbitals can distort a crystal far more than it really does."], "caution": "Some of these results are doubtful; see the notes after them.", "values": {"mean_surface_energy_J_per_m2": null, "ionisation_energy_eV": null, "electron_affinity_eV": null}, "structure": {"cell": {"a": 5.393, "b": 9.181, "c": 5.9, "beta": 90.64}, "sites": [["Zn", "2a", 0, 0, 0], ["In", "2b", 0, 0.6768, 0.5], ["V", "2a", 0, 0.3373, 0], ["F", "4c", 0.1194, 0.1741, 0.1834], ["F", "4c", 0.182, 0.4732, 0.1853], ["F", "4c", 0.1958, 0.8531, 0.184]], "relaxed_in": "r²SCAN+U (U = 1 eV on V)", "starting_structure": "a calculated one from the Alexandria database", "slab": {"atoms": 144, "thickness_A": 19.9, "surface_cell": {"a": 10.79, "b": 10.91, "gamma": 90.3}}}, "ground_state": {"method": "r²SCAN+U", "program": "dft", "energy_above_hull_meV_per_atom": 49, "magnetic_order": "ferromagnetic", "kind_of_order_is_decided_in_this_method": false}, "notes_on_the_results": {"notes": ["As cut, the slab has an electric field inside, from a polar cut or from charge that passes between its sides, and it wasn't relaxed. Another termination of this face needn't have one. Such a field tilts a slab's levels, and makes its energy depend on its thickness. So its figures are unreliable, and none is given as a value.", "The remaining notes are on the crystal's structure and ground state.", "The crystal's relaxation began in space group P312 with 9 atoms in the primitive cell, and didn't keep that symmetry.", "The magnetic order is undecided, since the lowest states are too close to rank with confidence.", "The gap depends on the order: in r²SCAN+U and on the same k-points, another state, with opposed spins and no net moment, has a gap that is 0.13 eV wider."], "on_the_method": {"known_error": "None applies, since it gives no value."}}, "run_times": {"this_property": ["The learned potential PET-OMat, first guess at the structure, which DFT may not use (9 atoms): 13 s on 4 vCPUs (AMD EPYC).", "The learned potential PET-OMat, screening and relaxations of candidate slabs, 4 runs (at most 96 atoms): from 62 s (1 face) to 5.6 min (14 faces) on 16 vCPUs, summing to 10 min.", "r²SCAN+U relaxation in a fixed cell, 11 runs (spin-polarised): from 19 s (9 atoms, 108 k-points, 6 steps) to 6.5 min (54 atoms, 6 k-points, cell with vacuum, 22 steps) on 16 vCPUs (AMD EPYC), summing to 26 min.", "r²SCAN+U single point, 18 runs (spin-polarised): from 16 s (18 atoms, 60 k-points) to 14 min (72 atoms, 55 k-points, cell with vacuum) on 16 vCPUs, summing to 40 min.", "r²SCAN+U single point, 3 runs (9 atoms, spin-polarised): from 16 s to 25 s (both of those: 108 k-points) on 4 vCPUs (AMD EPYC), summing to 60 s.", "r²SCAN+U single point (144 atoms, 30 k-points, spin-polarised, cell with vacuum): 23 min on 32 vCPUs (AMD EPYC).", "r²SCAN+U single point with band energies, 3 runs (spin-polarised, cell with vacuum): from 2.1 min (54 atoms, 12 k-points, bands at 22 k-points) to 3.5 min (81 atoms, 9 k-points, bands at 17 k-points) on 16 vCPUs (AMD EPYC), summing to 7.9 min.", "r²SCAN+U single point with band energies (9 atoms, 48 k-points, bands at 1 k-point, spin-polarised): 8 s on 4 vCPUs (AMD EPYC).", "HSE06 single point with band energies (9 atoms, 48 k-points, bands at 3 k-points, spin-polarised): 42 s on 16 vCPUs (AMD EPYC).", "HSE06 single point, 3 runs (spin-polarised, cell with vacuum): from 70 min (36 atoms, 6 k-points) to 2.3 h (54 atoms, 4 k-points) on 16 vCPUs (AMD EPYC), summing to 4.8 h.", "Together these used 112 vCPU-hours.", "These runs were for 7 cuts of its faces together."]}}